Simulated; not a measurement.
{"formula": "Ru2HfSi", "space_group": "Fm-3m", "property": "point defect", "of": {"defect": "In on Si's site"}, "method": {"name": "HSE06 supercell at one k-point, with the atoms held where r²SCAN left them after a search in PBEsol, and corrected for its size", "program": "VASP 6.6.1, with our DFT code for the band gap and the permittivities, and pydefect 0.10.1 for the correction"}, "notes": ["Charges from +1 to −1 were calculated, in a supercell of 52 atoms whose images lie 9.7 Å apart. There, at one mean-value k-point, away from Γ, VASP relaxed eight defect structures with PBEsol, and then, with r²SCAN, the best at each charge that the defect held. A relaxation stops, often at its first step in the second functional, once it is predicted to gain under 4 meV more in the first or 8 meV in the second, and that gain is counted. One that runs out of steps may have up to 50 meV left. The size correction (after Kumagai and Oba) uses a static permittivity of 54. Across a direct gap of only 0.43 eV that permittivity may be too large, and so the correction too small.", "This method can miss carriers that trap themselves on low-spin Co in its oxides, so it may miss one on Ru here, and a shallow level may in truth be deep.", "Only the nearest neighbours are listed, so longer bonds may be left out.", "A shallow level's depth isn't the hybrid's own, since the model takes its mass and permittivity from the study in r²SCAN.", "The remaining notes are on the crystal's structure and ground state.", "In an intermetallic compound, boride, carbide or silicide of a transition metal, the gap in r²SCAN can be too wide as well as too narrow."], "caution": "Some of these results are doubtful; see the notes after them.", "structure": {"cell": {"a": 6.146}, "sites": [["Ru", "8c", 0.25, 0.25, 0.25], ["Hf", "4a", 0, 0, 0], ["Si", "4b", 0.5, 0.5, 0.5]], "relaxed_in": "r²SCAN", "starting_structure": "a calculated one from the Open Quantum Materials Database"}, "values": {"host_band_gap_eV": 0.84, "stable_charges": [0, -1], "transition_levels": [{"charges": "0/-1", "above_valence_band_eV": 0.0, "below_conduction_band_eV": 0.84, "kind": "shallow acceptor"}]}, "ground_state": {"method": "r²SCAN", "program": "our DFT code", "energy_above_hull_meV_per_atom": 0, "magnetic_order": "none"}, "notes_on_the_results": {"notes": ["VASP then ran HSE06 on two of the defect's structures and on the perfect cell, with the atoms held. Those are the states that were stable in r²SCAN or might become so, and the hybrid hasn't tested any other charge. The valence-band top is the perfect cell's highest level, moved by r²SCAN's step from its k-point to the true top, and the gap of 0.8 eV is HSE06's by our DFT code. These values leave out spin–orbit coupling, which narrows the ground state's gap by 0.04 eV.", "As the Fermi level rises through the gap, the defect's charge goes from 0 to −1. (0/−1) is shallow: no deeper state of its hole was found, and a hydrogen-like model with a calculated band mass of 0.22 free-electron masses binds it by under 0.01 eV. No positive state was found to be stable in the gap.", "Counting from the valence-band top, the study from r²SCAN's energies, in the same gap, has (0/−1) shallow, under 0.01 eV from the valence-band top by a hydrogen-like model.", "At a charge of −1, it has 8 Ru at 2.74 Å and 6 Hf at 3.08 Å, where Si had 8 Ru at 2.66 Å and 6 Hf at 3.07 Å.", "In HSE06 some of the charge is in a band at a charge of 0, so that state is left out.", "These further numbers aren't settled. A state at a charge of 0 isn't counted, since some of the charge is in a band. If it is counted, then by HSE06's own states, at 0 and −1, (0/−1) lies 0.60 eV inside the valence band. The energy of so spread a hole depends on the cell. At its one k-point, the perfect crystal's highest filled level lies 0.84 eV below the valence-band top, and the hole gains up to 0.17 eV by exchange with itself."], "on_the_method": {"known_error": "Only two deep acceptors' levels were checked, which were 0.06 and 0.13 eV deeper than measured."}}, "run_times": {"this_property": ["Our DFT code, r²SCAN single point (4 atoms, 6×6×6 k-mesh): 5 s on 4 vCPUs (Intel Xeon).", "Our DFT code, HSE06 single point (4 atoms, 6×6×6 k-mesh): 8 s on 16 vCPUs (Intel Xeon).", "Our DFT code, r²SCAN single point with band energies (4 atoms, 7×7×7 k-mesh, bands at 4 k-points): 5 s on 4 vCPUs (Intel Xeon).", "Our DFT code, r²SCAN DFPT Γ-point phonons, permittivity and Born charges with their ground state (4 atoms, 9×9×9 k-mesh, 14×14×14 k-mesh for the density and further k-points of its own for the field's response): 35 s on 4 vCPUs (AMD EPYC).", "pydefect, finite-size charge corrections, 8 runs: 2 to 3 s each on 4 vCPUs (AMD EPYC), summing to 21 s.", "Its runs, timed or not, include those on the perfect crystal, and the semilocal search for the defect's structures."]}}